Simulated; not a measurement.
{"formula": "TiAuB", "space_group": "Cmcm", "property": "optical response and colour of a metal", "method": {"name": "r²SCAN", "program": "dft", "known_error": "In our tests on 21 metals, its reflectance near 633 nm missed the measured one by 4 percentage points in the median, but by 19 to 28 in copper, TiN and AuAl₂, and in an earlier test by 38 in VN."}, "notes": ["The spectrum is that of independent particles, without local fields or spin–orbit coupling. The free electrons' damping isn't calculated, but taken as 0.1 eV. The transitions between bands are smeared by 0.1 eV, and their lifetimes, which would smooth peaks and dips, are left out.", "A reflectance is a flat surface's at normal incidence, and the colour is that of its mirror reflection in daylight. They and ε are means over polarisations. The film is free-standing and has that mean ε, and the sunlight is AM1.5G. The sphere is far smaller than the wavelength, and a value for a range is a mean over photon energy.", "r²SCAN puts the filled d bands of Au too high, so any transitions from them begin too low, in a true metal by some tenths of an eV.", "The lowest plasmon is taken as the first energy at which ε₁ rises through zero with an ε₂ under 2, or under 5 if that zero is sharp. The strongest peak of energy loss can lie far higher. Over 8 eV ε₁ often grazes zero, so the plasmon can be many eV wide, and another zero could have counted. Its energy hasn't been tested against measurement."], "values": {"unscreened_plasma_energy_of_free_electrons_eV": 4.38, "least_unscreened_plasma_energy_over_polarisations_eV": 2.5, "polarisation_of_plasmon_and_onset": "along a", "lowest_plasmon_eV": 16.36, "interband_onset_eV": null, "reflectance_percent": {"450 nm": 47, "550 nm": 50, "633 nm": 51, "650 nm": 51}, "permittivity_at_633_nm": {"ε1": 3.8, "ε2": 21}, "interband_ε2": {"0.5 eV": 28, "0.75 eV": 25, "1 eV": 24, "1.25 eV": 22, "1.5 eV": 22, "2 eV": 21, "3 eV": 15, "5 eV": 12}, "colour_CIELAB": {"L*": 76, "a*": 1, "b*": 3, "C*": 3}, "sunlight_absorbed_by_an_opaque_piece_percent": 46, "daylight_through_a_10_nm_film_percent": 24, "width_of_hyperbolic_range_eV": 0.0, "absorption_of_a_small_sphere_in_water_um2_per_um3": {"400 to 700 nm": 14, "700 to 1350 nm": 5.6}, "mean_interband_ε2_from_800_to_2500_nm": 24}, "structure": {"cell": {"a": 3.36, "b": 14.539, "c": 3.094}, "sites": [["Ti", "4c", 0, 0.0821, 0.25], ["Au", "4c", 0, 0.3078, 0.25], ["B", "4c", 0, 0.471, 0.25]], "relaxed_in": "r²SCAN", "starting_structure": "a calculated one from the Alexandria database"}, "ground_state": {"method": "r²SCAN", "program": "dft", "energy_above_hull_meV_per_atom": 84, "magnetic_order": "none"}, "notes_on_the_results": {"notes": ["The free electrons' plasma energy is 4.38 eV (5.6 along a, 2.5 along b and 4.5 along c). The plasmon is given for light polarised along a, where the crystal conducts best. That polarisation's ε₁ first rises through zero at 1.77 eV, but with an ε₂ of 14 that is too damped to count as a plasmon. The lowest zero that is sharp, or has little loss, is the plasmon at 16.36 eV.", "Up to 8 eV, the mean ε₂ of the transitions between bands has a local peak of 13 at 4.5 eV. For light polarised along a, the ε₂ of the transitions between bands is already over 1 at 0.3 eV, the lowest energy that is looked at, so no onset is given. A clear window, in which it stays under 1 just above the plasmon, is looked for only where the plasmon lies under 5 eV.", "At 633 nm, by axis, ε is 3.1 + 15i along a, 5.2 + 31i along b and 3.2 + 18i along c. Depending on the polarisation, it reflects 46% along a, 58% along b and 49% along c, a contrast of 12 points.", "Between 0.5 and 5 eV, a small sphere of it in water absorbs with its most prominent peak at 3.88 eV, where its cross-section for each volume is 34 μm² per μm³ and ε is −1.8 + 10i for the polarisation that absorbs most. By 5 eV that cross-section has risen further, to 43. The sphere's plasmon needs ε₁ near −3.5 and a small ε₂.", "From 0.40 eV to 1.77 eV, ε₁ is negative for one polarisation and positive for another, and that is the widest of several such stretches. But to count as hyperbolic it has to be larger in size than ε₂ in both, and no such range is 0.05 eV wide. Within that stretch it comes nearest at 0.68 eV, where ε is −44 + 34i along a, 26 + 26i along b and −26 + 34i along c."]}, "run_times": {"this_property": ["r²SCAN single point with independent-particle optics (6 atoms, 800 k-points, 71 bands, k·p interpolation between the k-points): 39 s on 4 vCPUs (AMD EPYC)."]}}